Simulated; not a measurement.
{"material": "Ir(111) on AlF₃(10−10) (rhombohedral trifluoride structure)", "family": "metal films on oxides and halides", "design": {"metal": "Ir(111)", "substrate": "AlF3(10-10)"}, "interface": "Ir(111) on AlF₃(10−10) (rhombohedral trifluoride structure)", "metal_structure": "fcc", "model": "A clean film on a clean face, at 0 K. It is strained to a common cell with at least six of its atoms to a layer, and never to a smaller one or a multiple of that, even where the two lattices match, so it usually meets the face at many different sites. The work of adhesion is the work to part them, or twice the metal's surface energy if that is less. The contact angle follows from it by the Young–Dupré equation.", "method": "r²SCAN+rVV10 with PAW at 450 eV, in the DFT code. The learned potential PET-MAD searched for the face's reconstruction and the film's placing, and DFT relaxed the lowest that it found, with the ceramic's lower half held and the film's outer layers rigid. There is no dipole correction. Each material's crystal and surface energy, and an insulator's band edges, were calculated once beforehand, and aren't among this design's timed runs.", "check_against_measurements": {"summary": "The work of adhesion was compared with published wetting, mostly read at second hand (Harding 1970, Ogino 1973, Li 1992, Gladkikh 2015, and others). Nearly all is of liquid drops, whose works were divided by 0.78, the median ratio of the liquids' measured tensions to the calculated surface energies. On 46 pairs, changes were 0.73 J/m² off, against 0.84 for predicting none, but changes of substrate alone were no better than predicting none, and Fe, Co and Ni on silica came out about 1 J/m² too low. So the least change is supported only for a change of metal. A single contact angle, fitted to all pairs, does better, at 0.60. Pairs that reacted in the laboratory were left out, though some are allowed here, such as Ti on MgO. The angle was not scored, and the height and the barrier are unchecked. Three pairs that were found later, on Y₂O₃ and BaTiO₃, were missed by 0.4 to 0.6 J/m², and leave those figures nearly as they are. Only 16 of the listed crystals were compared, so the rest are unchecked, as are films of Sb, Bi and compounds.", "properties": {"work of adhesion": {"bar": "missed, with an error in a change of 0.73 J/m² where at most 0.45 was allowed, and 73% of signs right where 80% were needed", "least_change_taken_as_resolved": "0.8 J/m²"}}, "failed": {"a work of adhesion's change between two substrates": "an error in a change of 0.68 J/m², against a bar of 0.45 and 0.60 for predicting no change"}}, "work_of_adhesion_J_per_m2": 0.23, "work_to_part_J_per_m2": 0.23, "work_to_part_before_sides_relax_J_per_m2": 0.24, "work_to_part_by_PET_MAD_J_per_m2": 0.08, "given_back_as_sides_relax_J_per_m2": {"film": 0.0, "ceramic": 0.01}, "contact_angle_degrees": 157, "metal_surface_energy_J_per_m2": 2.91, "ceramic_surface_energy_mean_of_both_faces_J_per_m2": 1.28, "first_layer_above_highest_ceramic_atom_angstrom": 2.74, "first_layer_to_nearest_ceramic_atom": {"Ir–F": {"least_angstrom": 2.8, "mean_angstrom": 3.51, "film_atoms": 18, "film_atoms_near_the_least": 4, "near_means_within_angstrom": 0.35}, "Ir–Al": {"least_angstrom": 4.09, "mean_angstrom": 4.71, "film_atoms": 18, "film_atoms_near_the_least": 5, "near_means_within_angstrom": 0.35}}, "in_the_top_angstrom_of_a_cell_of_the_bare_face": "2 F", "area_angstrom2": 120.0, "film_principal_strains": [0.0238, 0.0225], "angle_as_laid_between_film_shortest_in_plane_bond_and_face_shortest_repeat_degrees": 30.0, "k_mesh": [5, 1, 1], "electron_barrier_with_HSE06_edges_eV": 3.15, "ceramic_HSE06_gap_on_its_mesh_eV": 10.71, "barrier_range_over_the_middle_atoms_eV": 0.59, "barrier_definition": "The bulk's HSE06 conduction edge, lined up on the electrostatic potential at the slab's middle atoms, less the slab's r²SCAN+rVV10 Fermi level. The range is the span of those atoms' line-ups. That span is between single sites of a thin, relaxed slab, and isn't the mean's error. In 173 test designs the innermost atoms alone moved the mean by at most about 0.25 eV.", "bulk_HSE06_and_r2SCAN_edges_seconds_on_16_CPUs": 45, "crystals": ["AlF₃ is indexed in R-3c, with a = 4.802 Å, c = 12.491 Å, as DFT relaxed it. It started from the Crystallography Open Database's entry 1000467, which PET-MAD relaxed first."], "structure_relaxed_by_PET_MAD": {"cell_angstrom": [[-1.723, 4.482, 0.0], [-23.319, -8.964, 0.0], [0.0, 0.0, 29.572]], "elements": ["F", "F", "F", "F", "F", "F", "Al", "Al", "Al", "Al", "F", "F", "F", "F", "F", "F", "F", "F", "F", "F", "F", "F", "Al", "Al", "Al", "Al", "F", "F", "F", "F", "F", "F", "F", "F", "F", "F", "F", "F", "Al", "Al", "Al", "Al", "F", "F", "F", "F", "F", "F", "F", "F", "F", "F", "F", "F", "Al", "Al", "Al", "Al", "F", "F", "F", "F", "F", "F", "F", "F", "F", "F", "F", "F", "Al", "Al", "Al", "Al", "F", "F", "F", "F", "F", "F", "F", "F", "F", "F", "F", "F", "Al", "Al", "Al", "Al", "F", "F", "F", "F", "F", "F", "Ir", "Ir", "Ir", "Ir", "Ir", "Ir", "Ir", "Ir", "Ir", "Ir", "Ir", "Ir", "Ir", "Ir", "Ir", "Ir", "Ir", "Ir", "Ir", "Ir", "Ir", "Ir", "Ir", "Ir", "Ir", "Ir", "Ir", "Ir", "Ir", "Ir", "Ir", "Ir", "Ir", "Ir", "Ir", "Ir", "Ir", "Ir", "Ir", "Ir", "Ir", "Ir", "Ir", "Ir", "Ir", "Ir", "Ir", "Ir", "Ir", "Ir", "Ir", "Ir", "Ir", "Ir", "Ir", "Ir", "Ir", "Ir", "Ir", "Ir", "Ir", "Ir", "Ir", "Ir", "Ir", "Ir", "Ir", "Ir", "Ir", "Ir", "Ir", "Ir"], "positions_angstrom": [[-9.545, -3.097, 5.5], [-21.205, -7.579, 5.5], [-5.054, 2.615, 5.503], [-16.714, -1.867, 5.503], [-7.877, 0.176, 6.797], [-19.537, -4.306, 6.797], [-4.026, -1.445, 6.904], [-15.685, -5.927, 6.904], [-11.508, 0.614, 6.903], [-23.168, -3.868, 6.903], [-1.625, 1.316, 6.797], [-13.285, -3.166, 6.797], [-11.884, -1.04, 6.922], [-23.544, -5.522, 6.922], [-5.413, -0.468, 6.921], [-17.072, -4.95, 6.921], [-6.192, 1.727, 7.905], [-17.852, -2.755, 7.905], [-10.993, -3.19, 7.902], [-22.653, -7.672, 7.902], [-3.051, -0.632, 8.058], [-14.711, -5.113, 8.058], [-0.953, 2.166, 8.077], [-12.613, -2.316, 8.077], [-6.809, -0.006, 8.078], [-18.469, -4.488, 8.078], [-10.241, 0.665, 8.059], [-21.901, -3.817, 8.059], [-7.124, -1.751, 8.369], [-18.784, -6.233, 8.369], [-2.355, 3.25, 8.37], [-14.015, -1.231, 8.37], [-1.512, 0.986, 9.309], [-13.172, -3.496, 9.309], [-8.015, 0.495, 9.309], [-19.675, -3.987, 9.309], [-11.724, -1.414, 9.477], [-23.383, -5.896, 9.477], [-7.773, -2.988, 9.477], [-19.433, -7.47, 9.477], [-1.943, -0.747, 9.477], [-13.603, -5.229, 9.477], [-5.545, -0.08, 9.477], [-17.205, -4.562, 9.477], [-4.12, 2.014, 9.749], [-15.78, -2.468, 9.749], [-9.263, -2.014, 9.749], [-20.922, -6.496, 9.749], [-10.152, 0.208, 10.6], [-21.812, -4.274, 10.6], [-3.294, -0.232, 10.599], [-14.949, -4.711, 10.601], [-7.021, -2.157, 10.957], [-18.675, -6.629, 10.947], [-4.806, 0.741, 10.827], [-16.462, -3.741, 10.827], [-10.621, -1.525, 10.827], [-22.284, -6.01, 10.828], [-2.547, 3.621, 10.951], [-14.203, -0.86, 10.95], [-11.027, -3.257, 11.046], [-22.693, -7.74, 11.056], [-6.276, 1.744, 11.051], [-17.919, -2.722, 11.045], [-5.429, -0.476, 11.996], [-17.084, -4.956, 11.996], [-11.899, -1.041, 11.996], [-23.563, -5.526, 11.995], [-4.061, 1.61, 12.244], [-15.714, -2.885, 12.261], [-23.236, -8.919, 12.301], [-11.568, -4.425, 12.293], [-7.455, 2.262, 12.303], [-19.109, -2.221, 12.292], [-9.492, -1.662, 12.259], [-21.157, -6.144, 12.26], [-8.078, 0.521, 12.511], [-19.701, -3.97, 12.445], [-1.536, 0.933, 12.484], [-13.188, -3.533, 12.466], [-2.378, 3.251, 13.501], [-14.037, -1.204, 13.494], [-7.13, -1.771, 13.511], [-18.79, -6.27, 13.49], [-10.896, -3.598, 13.603], [-22.56, -8.099, 13.612], [-8.547, -0.841, 13.416], [-20.184, -5.307, 13.379], [-2.805, 1.61, 13.394], [-14.441, -2.85, 13.392], [-6.397, 2.104, 13.608], [-18.059, -2.383, 13.606], [-3.147, 0.762, 14.746], [-14.723, -3.644, 14.792], [-9.335, -0.48, 14.803], [-20.929, -4.872, 14.764], [-19.007, 0.456, 17.555], [-16.856, -1.293, 17.556], [-21.589, -0.542, 17.556], [-19.439, -2.286, 17.546], [-24.194, -1.541, 17.561], [-22.034, -3.272, 17.56], [-26.777, -2.534, 17.559], [-24.623, -4.276, 17.546], [-29.37, -3.527, 17.557], [-27.209, -5.272, 17.56], [-31.961, -4.523, 17.553], [-29.807, -6.27, 17.544], [-34.558, -5.525, 17.548], [-32.394, -7.255, 17.554], [-37.146, -6.511, 17.552], [-34.991, -8.259, 17.547], [-39.736, -7.507, 17.549], [-37.571, -9.255, 17.553], [-17.86, -2.528, 19.704], [-17.428, 0.206, 19.707], [-20.451, -3.521, 19.706], [-20.022, -0.786, 19.697], [-23.043, -4.522, 19.706], [-22.608, -1.784, 19.707], [-25.63, -5.514, 19.703], [-25.195, -2.778, 19.703], [-28.224, -6.516, 19.701], [-27.788, -3.774, 19.71], [-30.812, -7.506, 19.705], [-30.379, -4.772, 19.701], [-33.408, -8.5, 19.702], [-32.97, -5.764, 19.702], [-35.996, -9.5, 19.704], [-35.558, -6.758, 19.697], [-38.585, -10.502, 19.696], [-38.153, -7.757, 19.703], [-18.434, -1.034, 21.859], [-16.278, -2.777, 21.859], [-21.026, -2.03, 21.859], [-18.869, -3.773, 21.859], [-23.616, -3.026, 21.859], [-21.46, -4.769, 21.859], [-26.208, -4.022, 21.859], [-24.051, -5.765, 21.859], [-28.799, -5.018, 21.859], [-26.642, -6.761, 21.859], [-31.39, -6.014, 21.859], [-29.233, -7.757, 21.859], [-33.981, -7.01, 21.859], [-31.824, -8.752, 21.859], [-36.572, -8.006, 21.859], [-34.415, -9.748, 21.859], [-39.163, -9.002, 21.859], [-37.006, -10.744, 21.859], [-19.009, 0.46, 24.072], [-16.852, -1.283, 24.072], [-21.6, -0.536, 24.072], [-19.443, -2.279, 24.072], [-24.191, -1.532, 24.072], [-22.034, -3.275, 24.072], [-26.782, -2.528, 24.072], [-24.625, -4.271, 24.072], [-29.373, -3.524, 24.072], [-27.216, -5.267, 24.072], [-31.964, -4.52, 24.072], [-29.807, -6.263, 24.072], [-34.555, -5.516, 24.072], [-32.398, -7.259, 24.072], [-37.146, -6.512, 24.072], [-34.989, -8.255, 24.072], [-39.737, -7.508, 24.072], [-37.58, -9.25, 24.072]]}, "structure_relaxed_by_DFT": {"cell_angstrom": [[-1.723, 4.482, 0.0], [-23.319, -8.964, 0.0], [0.0, 0.0, 29.572]], "elements": ["F", "F", "F", "F", "F", "F", "Al", "Al", "Al", "Al", "F", "F", "F", "F", "F", "F", "F", "F", "F", "F", "F", "F", "Al", "Al", "Al", "Al", "F", "F", "F", "F", "F", "F", "F", "F", "F", "F", "F", "F", "Al", "Al", "Al", "Al", "F", "F", "F", "F", "F", "F", "F", "F", "F", "F", "F", "F", "Al", "Al", "Al", "Al", "F", "F", "F", "F", "F", "F", "F", "F", "F", "F", "F", "F", "Al", "Al", "Al", "Al", "F", "F", "F", "F", "F", "F", "F", "F", "F", "F", "F", "F", "Al", "Al", "Al", "Al", "F", "F", "F", "F", "F", "F", "Ir", "Ir", "Ir", "Ir", "Ir", "Ir", "Ir", "Ir", "Ir", "Ir", "Ir", "Ir", "Ir", "Ir", "Ir", "Ir", "Ir", "Ir", "Ir", "Ir", "Ir", "Ir", "Ir", "Ir", "Ir", "Ir", "Ir", "Ir", "Ir", "Ir", "Ir", "Ir", "Ir", "Ir", "Ir", "Ir", "Ir", "Ir", "Ir", "Ir", "Ir", "Ir", "Ir", "Ir", "Ir", "Ir", "Ir", "Ir", "Ir", "Ir", "Ir", "Ir", "Ir", "Ir", "Ir", "Ir", "Ir", "Ir", "Ir", "Ir", "Ir", "Ir", "Ir", "Ir", "Ir", "Ir", "Ir", "Ir", "Ir", "Ir", "Ir", "Ir"], "positions_angstrom": [[-9.545, -3.097, 5.5], [-21.205, -7.579, 5.5], [-5.054, 2.615, 5.503], [-16.714, -1.867, 5.503], [-7.877, 0.176, 6.797], [-19.537, -4.306, 6.797], [-4.026, -1.445, 6.904], [-15.685, -5.927, 6.904], [-11.508, 0.614, 6.903], [-23.168, -3.868, 6.903], [-1.625, 1.316, 6.797], [-13.285, -3.166, 6.797], [-11.884, -1.04, 6.922], [-23.544, -5.522, 6.922], [-5.413, -0.468, 6.921], [-17.072, -4.95, 6.921], [-6.192, 1.727, 7.905], [-17.852, -2.755, 7.905], [-10.993, -3.19, 7.902], [-22.653, -7.672, 7.902], [-3.051, -0.632, 8.058], [-14.711, -5.113, 8.058], [-0.953, 2.166, 8.077], [-12.613, -2.316, 8.077], [-6.809, -0.006, 8.078], [-18.469, -4.488, 8.078], [-10.241, 0.665, 8.059], [-21.901, -3.817, 8.059], [-7.124, -1.751, 8.369], [-18.784, -6.233, 8.369], [-2.355, 3.25, 8.37], [-14.015, -1.231, 8.37], [-1.512, 0.986, 9.309], [-13.172, -3.496, 9.309], [-8.015, 0.495, 9.309], [-19.675, -3.987, 9.309], [-11.724, -1.414, 9.477], [-23.383, -5.896, 9.477], [-7.773, -2.988, 9.477], [-19.433, -7.47, 9.477], [-1.943, -0.747, 9.477], [-13.603, -5.229, 9.477], [-5.545, -0.08, 9.477], [-17.205, -4.562, 9.477], [-4.12, 2.014, 9.749], [-15.78, -2.468, 9.749], [-9.263, -2.014, 9.749], [-20.922, -6.496, 9.749], [-10.157, 0.206, 10.578], [-21.816, -4.276, 10.58], [-3.298, -0.234, 10.578], [-14.955, -4.714, 10.578], [-7.008, -2.175, 10.936], [-18.664, -6.648, 10.928], [-4.806, 0.741, 10.845], [-16.462, -3.74, 10.843], [-10.621, -1.526, 10.843], [-22.284, -6.01, 10.846], [-2.55, 3.641, 10.932], [-14.209, -0.838, 10.933], [-11.043, -3.252, 11.038], [-22.704, -7.735, 11.048], [-6.279, 1.733, 11.048], [-17.925, -2.734, 11.037], [-5.429, -0.49, 11.979], [-17.085, -4.968, 11.978], [-11.908, -1.032, 11.978], [-23.572, -5.516, 11.979], [-4.033, 1.597, 12.236], [-15.686, -2.894, 12.247], [-23.246, -8.912, 12.313], [-11.577, -4.42, 12.306], [-7.461, 2.251, 12.316], [-19.113, -2.232, 12.302], [-9.476, -1.641, 12.239], [-21.142, -6.12, 12.248], [-8.084, 0.516, 12.528], [-19.704, -3.977, 12.468], [-1.542, 0.937, 12.5], [-13.194, -3.532, 12.5], [-2.381, 3.246, 13.478], [-14.036, -1.211, 13.473], [-7.139, -1.763, 13.482], [-18.793, -6.26, 13.466], [-10.871, -3.573, 13.569], [-22.545, -8.07, 13.58], [-8.565, -0.841, 13.448], [-20.197, -5.305, 13.422], [-2.809, 1.601, 13.435], [-14.453, -2.856, 13.434], [-6.372, 2.093, 13.579], [-18.027, -2.39, 13.569], [-3.189, 0.689, 14.722], [-14.796, -3.701, 14.778], [-9.443, -0.48, 14.766], [-21.021, -4.847, 14.742], [-19.014, 0.455, 17.519], [-16.854, -1.295, 17.521], [-21.595, -0.541, 17.521], [-19.441, -2.282, 17.516], [-24.195, -1.54, 17.522], [-22.038, -3.275, 17.524], [-26.775, -2.526, 17.522], [-24.626, -4.274, 17.514], [-29.376, -3.527, 17.52], [-27.209, -5.276, 17.521], [-31.961, -4.521, 17.518], [-29.807, -6.266, 17.515], [-34.554, -5.52, 17.514], [-32.391, -7.255, 17.52], [-37.146, -6.514, 17.516], [-34.996, -8.26, 17.516], [-39.737, -7.51, 17.517], [-37.576, -9.254, 17.518], [-17.862, -2.529, 19.661], [-17.428, 0.21, 19.661], [-20.454, -3.523, 19.66], [-20.022, -0.785, 19.656], [-23.043, -4.52, 19.66], [-22.611, -1.781, 19.662], [-25.634, -5.516, 19.66], [-25.199, -2.778, 19.66], [-28.225, -6.512, 19.657], [-27.791, -3.773, 19.661], [-30.815, -7.509, 19.661], [-30.378, -4.767, 19.658], [-33.408, -8.501, 19.657], [-32.975, -5.764, 19.658], [-35.996, -9.5, 19.66], [-35.56, -6.755, 19.654], [-38.588, -10.499, 19.654], [-38.157, -7.757, 19.658], [-18.434, -1.036, 21.808], [-16.278, -2.779, 21.808], [-21.025, -2.032, 21.808], [-18.868, -3.775, 21.808], [-23.616, -3.028, 21.808], [-21.46, -4.771, 21.808], [-26.208, -4.024, 21.808], [-24.051, -5.767, 21.808], [-28.798, -5.02, 21.808], [-26.642, -6.763, 21.808], [-31.39, -6.016, 21.808], [-29.233, -7.759, 21.808], [-33.981, -7.012, 21.808], [-31.824, -8.755, 21.808], [-36.572, -8.008, 21.808], [-34.415, -9.751, 21.808], [-39.163, -9.004, 21.808], [-37.006, -10.747, 21.808], [-19.009, 0.458, 24.022], [-16.852, -1.286, 24.022], [-21.6, -0.538, 24.022], [-19.443, -2.281, 24.022], [-24.191, -1.534, 24.022], [-22.034, -3.277, 24.022], [-26.782, -2.53, 24.022], [-24.625, -4.273, 24.022], [-29.373, -3.526, 24.022], [-27.216, -5.269, 24.022], [-31.964, -4.522, 24.022], [-29.807, -6.265, 24.022], [-34.555, -5.518, 24.022], [-32.398, -7.261, 24.022], [-37.146, -6.514, 24.022], [-34.989, -8.257, 24.022], [-39.737, -7.51, 24.022], [-37.58, -9.253, 24.022]]}, "run_times": ["search of a film's placings with PET-MAD (168 atoms): 99 s on 16 vCPUs (AMD EPYC).", "r²SCAN+rVV10 relaxation of a slab, 5 runs (72 to 168 atoms): 73 to 320 s each on 16 vCPUs (AMD EPYC, Intel Xeon).", "r²SCAN+rVV10 levels of a slab (168 atoms): 85 s on 16 vCPUs (AMD EPYC)."]}